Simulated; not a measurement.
{"formula": "AgBi2CuO2S2", "space_group": "P-4m2", "property": "band gap", "method": {"name": "HSE06, without phonons or spin–orbit coupling, but for the values that name the coupling", "program": "dft", "known_error": "In our tests on 56 compounds of Tl, Pb or Bi, HSE06 without spin–orbit coupling missed the measured gap by 0.5 eV on average, and was usually too wide."}, "notes": ["HSE06's band edges were sought on its k-mesh, at points where the ground state's bands lie at or near their edges, and where its own levels pointed to a narrower gap. So a place that symmetry doesn't fix is usually taken from those bands, and is only rough.", "The change that spin–orbit coupling makes to the gap is from HSE06 made self-consistent with it.", "In our tests on 16 gaps under 4 eV, HSE06 with the coupling was 0.2 eV narrower than measured on average, and it can be 1 eV narrower in an ionic crystal.", "Coordinates of k are in the reciprocal axes of the conventional cell.", "The remaining notes are on the crystal's structure and ground state.", "r²SCAN binds monovalent Cu in oxides too weakly against divalent Cu and the metal, by about 0.1 eV for each Cu atom in our test against measurement. So it makes Cu₂O unstable against CuO and Cu, though the real one is stable.", "The ground state's two gaps alone don't show whether spin–orbit coupling has inverted the bands."], "values": {"band_gap_eV": 1.4, "gap_type": "indirect", "valence_top_at": "near k = (0.17, 0.17, 0.02)", "conduction_bottom_at": "Z", "least_direct_gap_eV": 1.66, "least_direct_gap_at": "Z", "band_gap_with_spin_orbit_eV": 1.07, "least_direct_gap_with_spin_orbit_eV": 1.32}, "structure": {"cell": {"a": 3.895, "c": 8.968}, "sites": [["Ag", "1a", 0, 0, 0], ["Bi", "2g", 0, 0.5, 0.3595], ["Cu", "1b", 0.5, 0.5, 0], ["O", "1c", 0.5, 0.5, 0.5], ["O", "1d", 0, 0, 0.5], ["S", "2g", 0, 0.5, 0.8153]], "relaxed_in": "r²SCAN", "starting_structure": "a calculated one from the Open Quantum Materials Database"}, "ground_state": {"method": "r²SCAN", "program": "dft", "energy_above_hull_meV_per_atom": 38, "band_gap_eV": 0.8, "band_gap_with_spin_orbit_eV": 0.51, "magnetic_order": "none"}, "run_times": {"this_property": ["HSE06 single point with band energies (8 atoms, 147 k-points, bands at 4 k-points): 46 s on 16 vCPUs (AMD EPYC).", "HSE06+SOC single point with band energies (8 atoms, 147 k-points, bands at 3 k-points): 4.3 min on 16 vCPUs (AMD EPYC).", "Together these used 82 vCPU-minutes."]}}